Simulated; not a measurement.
{"formula": "Cs3Mg2SnCl9", "space_group": "P-3m1", "property": "refractive index and optical absorption", "method": {"name": "r²SCAN+rVV10 by independent particles, moved to HSE06's gap, without excitons, local fields, phonons or spin–orbit coupling", "program": "dft", "known_error": "In our tests on 54 crystals with direct gaps over 1.2 eV, it missed the refractive index measured below the gap by 3% on average, while Abbe numbers were about a quarter too high, and absorption near the edge was often only half the measured."}, "notes": ["The onsets share the error of HSE06's gap. In our tests on 31 oxides and halides of Zn, Cd, Ga, In, Ge, Sn or Sb, HSE06's gap was nearly always narrower than the measured one, by 0.55 eV on average.", "The remaining notes are on the crystal's structure and ground state.", "The gap of a halide in r²SCAN+rVV10 is typically 25 to 35% too narrow, by our tests."], "caution": "Some of these results are doubtful; see the notes after them.", "structure": {"cell": {"a": 7.333, "c": 9.043}, "sites": [["Cs", "1a", 0, 0, 0], ["Cs", "2d", "1/3", "2/3", 0.3336], ["Mg", "2d", "1/3", "2/3", 0.8475], ["Sn", "1b", 0, 0, 0.5], ["Cl", "3e", 0.5, 0, 0], ["Cl", "6i", 0.1756, 0.8244, 0.6826]], "relaxed_in": "r²SCAN+rVV10", "starting_structure": "a calculated one from the Alexandria database"}, "values": {"refractive_index_at_long_wavelengths": 1.82, "electronic_permittivity": 3.3, "refractive_index_at_589_nm": 1.86, "birefringence_at_long_wavelengths": 0.004, "birefringence_at_589_nm": 0.003, "abbe_number": 26, "onset_of_direct_absorption_at_1_per_μm_eV": 4.45, "onset_above_band_gap_eV": 0.45, "onset_of_direct_absorption_at_10_per_μm_eV": 4.46, "direct_absorption_at_589_nm_per_μm": 0, "efficiency_of_an_ideal_solar_cell_0.5_μm_thick_by_direct_absorption_percent": 0.0}, "ground_state": {"method": "r²SCAN+rVV10", "program": "dft", "energy_above_hull_meV_per_atom": 19, "magnetic_order": "none"}, "notes_on_the_results": {"notes": ["Every transition is moved up by 0.51 eV, which makes the least direct gap 4.45 eV, as in HSE06. The band gap in HSE06 is 4.00 eV, and without phonons nothing is absorbed between the two.", "The transition across r²SCAN+rVV10's least direct gap, at M, is allowed: its Kane energy 2|p|²/m is 2.38 eV, as a mean over polarisations (3.6 across c and 0.02 along c).", "Up to 11 eV, the mean ε₂, smoothed by 0.1 eV, has 5 peaks, of which the lowest in energy and the most prominent are 2.4 at 4.7 eV, 2.2 at 5.5 eV, 1.8 at 6.1 eV and 4.8 at 9.2 eV.", "Spin–orbit coupling, which is left out, narrows the least direct gap by 0.06 eV, and may move the onsets by as much."]}, "run_times": {"this_property": ["HSE06 single point with band energies (15 atoms, 18 k-points, bands at 2 k-points): 37 s on 16 vCPUs (Intel Xeon).", "r²SCAN+rVV10 single point with independent-particle optics (15 atoms, 48 k-points, 137 bands, k·p interpolation between the k-points): 69 s on 4 vCPUs (Intel Xeon).", "r²SCAN+rVV10 single point with independent-particle optics (15 atoms, 48 k-points, 1 k-point for the optics, 37 empty bands): 37 s on 4 vCPUs (Intel Xeon).", "Together these used 17 vCPU-minutes."]}}